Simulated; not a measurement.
{"formula": "Ba3ZnON2", "space_group": "P4/mmm", "property": "Seebeck coefficient against doping and temperature", "of": {"carriers": "holes"}, "method": {"name": "Boltzmann equation at a constant relaxation time, on r²SCAN's bands with spin–orbit coupling", "program": "The DFT code and BoltzTraP2 26.3.1", "known_error": "In our tests on 18 doped crystals with gaps under 1 eV in r²SCAN, it missed 76 measured coefficients by 24 μV/K in the median, and nine in ten by under 100. Our checks add no k-points between the lines that a note describes, so a value can occasionally be off by several times what they show, above all where many bands cross near an edge, as in a supercell."}, "notes": ["The undoped values hang on the gap, and the coefficient above all on the assumption that electrons and holes have the same relaxation time. At 300 K they hold only for a perfect crystal, since a real one's defects can outnumber so few carriers.", "Each mass is that of one parabolic band with as many holes and the same conductivity or Seebeck coefficient. Those are of the holes alone, and count the undoped crystal's own among them.", "The values without an axis are for grains of all orientations side by side.", "While one sign of carrier conducts, the coefficient depends on how the relaxation time changes with energy, and not on its length. The second set of values has scattering in proportion to the density of states, which in doped crystals missed measurements by more, nearly always falling short, and sometimes had the wrong sign.", "Doping only moves the Fermi level in the static crystal's bands, which is crude at 10²¹ per cm³. Phonon drag and polarons are left out, and whether the crystal can be so doped or so heated isn't calculated."], "caution": "Some of these results are doubtful; see the notes after them.", "structure": {"cell": {"a": 4.107, "c": 9.167}, "sites": [["Ba", "1a", 0, 0, 0], ["Ba", "2h", 0.5, 0.5, 0.2818], ["Zn", "1b", 0, 0, 0.5], ["O", "1c", 0.5, 0.5, 0], ["N", "2g", 0, 0, 0.3011]], "relaxed_in": "r²SCAN", "starting_structure": "a calculated one from the Materials Project"}, "values": {"net_doping_per_cm3": [1e+18, 1e+19, 1e+20, 1e+21], "seebeck_coefficient_microvolt_per_K": {"300 K": [538, 346, 188, 98], "600 K": [491, 504, 318, 162], "900 K": [-92, 270, 376, 198]}, "seebeck_coefficient_with_scattering_by_density_of_states_microvolt_per_K": {"300 K": [423, 231, 79, 35], "600 K": [214, 363, 187, 88], "900 K": [-307, -57, 261, 141]}, "seebeck_coefficient_by_axis_microvolt_per_K": {"a": {"300 K": [546, 354, 196, 102], "600 K": [601, 516, 328, 168], "900 K": [112, 405, 387, 204]}, "c": {"300 K": [511, 318, 158, 68], "600 K": [113, 442, 264, 111], "900 K": [-389, -160, 296, 138]}}, "conductivity_over_relaxation_time_1e18_per_ohm_m_s": {"300 K": [0.029, 0.28, 2.6, 23], "600 K": [0.031, 0.24, 2.4, 22], "900 K": [0.32, 0.36, 2.2, 21]}, "conductivity_over_relaxation_time_by_axis_1e18_per_ohm_m_s": {"a": {"300 K": [0.033, 0.33, 3.2, 30], "600 K": [0.036, 0.31, 3.0, 29], "900 K": [0.29, 0.41, 2.9, 29]}, "c": {"300 K": [0.02, 0.19, 1.6, 9.1], "600 K": [0.021, 0.12, 1.1, 7.7], "900 K": [0.39, 0.26, 0.83, 6.3]}}, "undoped_seebeck_coefficient_microvolt_per_K": {"300 K": -270, "600 K": -178, "900 K": -137}, "undoped_seebeck_coefficient_with_scattering_by_density_of_states_microvolt_per_K": {"300 K": -422, "600 K": -388, "900 K": -323}, "undoped_seebeck_coefficient_by_axis_microvolt_per_K": {"a": {"300 K": 178, "600 K": 94, "900 K": 60}, "c": {"300 K": -761, "600 K": -506, "900 K": -401}}, "undoped_conductivity_over_relaxation_time_1e18_per_ohm_m_s": {"300 K": 1.9e-05, "600 K": 0.022, "900 K": 0.33}, "undoped_conductivity_over_relaxation_time_by_axis_1e18_per_ohm_m_s": {"a": {"300 K": 1.5e-05, "600 K": 0.018, "900 K": 0.28}, "c": {"300 K": 2.7e-05, "600 K": 0.03, "900 K": 0.43}}, "undoped_carriers_of_each_sign_per_cm3": {"300 K": 250000000000000.0, "600 K": 3.2e+17, "900 K": 4.8e+18}, "fermi_level_below_the_valence_band_top_eV": {"300 K": [-0.08, -0.02, 0.05, 0.18], "600 K": [-0.25, -0.13, -0.01, 0.15], "900 K": [-0.33, -0.26, -0.1, 0.11]}, "conductivity_mass_in_electron_masses": {"300 K": [0.98, 0.99, 1.1, 1.2], "600 K": [1.2, 1.2, 1.2, 1.3], "900 K": [1.3, 1.3, 1.3, 1.3]}, "seebeck_mass_in_electron_masses": {"300 K": [1.4, 1.5, 1.9, 3.5], "600 K": [2.6, 2.6, 2.7, 3.4], "900 K": [3.0, 3.0, 3.0, 3.1]}, "highest_power_factor_over_relaxation_time_1e10_W_per_m_K2_s": {"300 K": 22, "600 K": 58, "900 K": 83}, "doping_at_that_power_factor_per_cm3": {"300 K": 1e+21, "600 K": 1e+21, "900 K": 1e+21}, "seebeck_coefficient_at_that_power_factor_microvolt_per_K": {"300 K": 98, "600 K": 162, "900 K": 198}, "with_a_coefficient_of_at_least_100_microvolt_per_K": {"highest_power_factor_over_relaxation_time_1e10_W_per_m_K2_s": {"300 K": 21}, "doping_at_that_power_factor_per_cm3": {"300 K": 9e+20}, "seebeck_coefficient_at_that_power_factor_microvolt_per_K": {"300 K": 100}}, "gap_of_these_bands_eV": 0.59}, "ground_state": {"method": "r²SCAN", "program": "dft", "energy_above_hull_meV_per_atom": 9, "magnetic_order": "none"}, "notes_on_the_results": {"notes": ["The undoped crystal's own electrons and holes change the coefficient by 10 μV/K or more up to 10¹⁸ per cm³ at 600 K and up to 10¹⁹ at 900 K, and the second set's often at heavier doping and lower temperature too. Those values, of which some even have their sign reversed, hang on the gap, and on giving electrons and holes the same relaxation time. r²SCAN usually makes a gap too narrow. HSE06 gives these bands a gap of 1.21 eV.", "The bands have a gap of 0.59 eV, against a gap of 0.67 eV without spin–orbit coupling.", "Within 0.3 eV of their top, the valence bands have maxima at A (one valley), at Z (one valley, 0.04 eV lower), at Z (one valley, 0.14 eV lower) and at A (one valley, 0.15 eV lower). Valleys with a barrier of under 15 meV between them count as one. Where two bands cross, the interpolation can make the crossing look like a valley.", "The sums count the calculated bands' states within 1.2 eV of the band edges, with BoltzTraP2's limit on the Fermi function's argument (fd._FD_XMAX) set to 60. For the second set, our script finds the mean squared velocity at each energy in bins of 0.005 meV, on up to eight randomly shifted k-meshes.", "BoltzTraP2 interpolated the bands from 584 k-points that symmetry leaves distinct, and misses further points near the edges by about 1 meV. The crystal's lattice planes lie up to 9.2 Å apart, so each k-point near a band edge was put on a line of 16 across the zone, at right angles to those planes. As a check, the sums were repeated with lines of half as many, and with a Fourier series that is smoother from one line to the next, each time with other random shifts. That changes the given tables of Seebeck coefficients and conductivities by 1% or less, with a coefficient's size taken as at least 86 μV/K and at most 500.", "The highest power factor is sought among the dopings of 10¹⁷ to 10²¹ per cm³ that give the coefficient the carriers' own sign, and leave the Fermi level within 0.5 eV of the gap. At 300, 600 and 900 K it is still rising at one of those limits. At 300 K its coefficient is under 100 μV/K in size, so the carriers' own conduction of heat would leave a poor thermoelectric.", "The remaining notes are on the crystal's structure and ground state.", "At its size, the gap in r²SCAN is typically 20 to 40% too narrow, by our tests, and can be under half the real one."]}, "run_times": {"this_property": ["r²SCAN+SOC single point with band energies, 3 runs (7 atoms, 128 k-points): from 8 s (bands at 40 k-points) to 17 s (bands at 113 k-points) on 16 vCPUs (AMD EPYC), summing to 34 s.", "r²SCAN+SOC single point with band energies, 2 runs (7 atoms, 128 k-points, bands at 221 k-points): 1.9 to 2.5 min each on 4 vCPUs (Intel Xeon).", "BoltzTraP2, band interpolation and Boltzmann transport, 3 runs (7 atoms, 6 bands): from 11 s to 15 s (both of those: 584 irreducible k-points) on 4 vCPUs (AMD EPYC), summing to 39 s.", "BoltzTraP2, band interpolation and search for valleys (7 atoms, 6 bands, 148 irreducible k-points): 3 s on 4 vCPUs (Intel Xeon).", "Together these used 30 vCPU-minutes."]}}